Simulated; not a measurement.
{"material": "amorphous Al₀.₆Mg₀.₄O₁.₁₁N₀.₁₂ on GaN", "family": "amorphous insulators on GaN and silicon carbide", "design": {"channel": "GaN", "host": "Al", "guest": "Mg", "share": 0.4, "nitrogen": 0.1}, "what": "band alignment of amorphous Al₀.₆Mg₀.₄O₁.₁₁N₀.₁₂ on GaN(0001)", "method": "The line-up is the mean of 10 stacks in r²SCAN, and the insulator's edges are the median of 6 vibrating cells in dielectric-dependent PBE0. All were quenched with the learned potential PET-MAD. The channel's edges are HSE06's, with spin–orbit coupling. The code is our DFT code, but for the channel's lattice and spin–orbit shift and the permittivity, which are VASP's. The interfaces are abrupt, with no interlayer. A stack has a gap if r²SCAN gives it over 0.3 eV at its one k-point. The others are averaged in, and the barriers are unsound if they are the majority. The optical permittivity is from r²SCAN in VASP.", "check_against_measurements": {"summary": "Barriers for holes were compared with 18 photoemission values from three groups, mostly of simple oxides on GaN. A change of insulator within one group's values was 0.63 eV off, against 1.03 eV for predicting no change, but among the metal oxides alone it was hardly better than predicting no change. Barriers for electrons failed the same check (1.6 eV off, no better than no change), and oxynitrides, the interface's own dipole and the other properties are unchecked.", "properties": {"barrier for holes": {"bar": "missed, with an error in a change of 0.63 eV, where 0.5 was allowed and predicting no change gives 1.03", "least_change_taken_as_resolved": "0.65 eV"}}, "failed": {"barrier for electrons": "an error in a change of 1.63 eV, against a bar of 0.50 and 1.60 for predicting no change"}}, "known_limit": "Against 12 measured cases on GaN and SiC, ten of this method's conduction edges were within about 0.8 eV, as often high as low. MgO's was about 3 eV too low, and that of an oxide of Al and Ti 1.5 eV too high. So a change in the barrier for electrons between insulators was no better than predicting none.", "caveats": ["By our own rule, a cell is partly crystallised if its cations' strongest Bragg peak is over half a perfect crystal's. Glassy ones have 0.15 to 0.4 of it, and some lie between.", "The hybrid's gaps of these glasses can miss those of real films by about 2 eV either way. Silica's is 9.9 eV against a measured 8.9 (Afanas'ev and Stesmans, 2000), and MgO's barriers on GaN are 2.3 eV for holes and 0.1 for electrons, against a measured 1.2 and 2.8 (Supardan and colleagues, 2019)."], "against_photoemission": "This very pair wasn't compared. In the check's Al₂O₃ on GaN, the insulator's conduction edge over the channel's valence edge is 0.13 eV above the median of 3 series of measurements (whose values span 0.8 eV), and the barrier for holes is within 0.1 eV of the median of 2 series of measurements (whose values span 0.8 eV). In the check's Al₀.₆₄Ti₀.₃₆O₁.₆₈ on GaN, the insulator's conduction edge over the channel's valence edge is 1.55 eV above one group's measured value, and the barrier for holes is 0.66 eV above one group's measured value. Nitrogen moves the valence edge, and this design may miss by another amount.", "percent_of_stacks_with_a_gap": 100.0, "channel_gap_ev": 3.154, "values": {"electron_barrier_ev": 1.756, "hole_barrier_ev": 0.995, "insulator_gap_ev": 5.905, "density_g_cm3": 2.838, "optical_permittivity": 2.819}, "standard_errors_of_sampling": {"electron_barrier_ev": 0.086, "hole_barrier_ev": 0.108, "insulator_gap_ev": 0.074, "density_g_cm3": 0.026, "optical_permittivity": 0.019}, "partly_crystallised_but_counted_with_the_rest": {"stacks": "0 of 10", "cells_of_the_glass": "0 of 6"}, "definitions": "The barrier for holes is the channel's valence edge less the insulator's, and that for electrons is the insulator's conduction edge less the channel's. By our own rule, the glass's valence edge passes over one filled level for every 20 anions, which in oxides usually puts it 0.2 to 0.7 eV under the highest, and with nitrogen can put it further. Its conduction edge passes over up to as many empty levels that are spread over fewer than ten atoms.", "run_times": ["r²SCAN and HSE06 on the channel's crystal in our DFT code (4 atoms): 11 s on 16 vCPUs (Intel Xeon).", "melt, quench and vibrations of the glass with PET-MAD, 6 runs (130 atoms): 2,244 to 2,586 s each on 4 vCPUs (AMD EPYC).", "r²SCAN relaxation of the glass in our DFT code, 6 runs (130 atoms): 217 to 1,119 s each on 16 vCPUs (Intel Xeon).", "levels of the glass in our DFT code, once with HSE06 and twice with dielectric-dependent PBE0, 6 runs (130 atoms): 269 to 366 s each on 16 vCPUs (Intel Xeon).", "melt and quench of the insulator on the channel with PET-MAD, 10 runs (311 atoms): 1,454 to 2,115 s each on 16 vCPUs (AMD EPYC).", "r²SCAN relaxation of the stack in our DFT code, 10 runs (401 atoms): 315 to 1,125 s each on 16 vCPUs (Intel Xeon)."]}